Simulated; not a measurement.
{"formula": "BiFeO3", "space_group": "R3c", "property": "the elastic constants, and the bulk, shear and Young's moduli", "method": {"name": "small strains, starting from the crystal as relaxed in RPBE", "program": "our DFT code", "run_in": "RPBE", "as_run": ["Our DFT code strained the relaxed crystal, in RPBE."], "by_quantity": ["elastic constant C₁₁, elastic constant C₁₂, elastic constant C₁₃, elastic constant C₃₃, elastic constant C₄₄, elastic constant C₆₆: RPBE; from a calculation that gave no moduli"], "in_general": "The cell is strained slightly along each independent direction, its atoms are relaxed, and the elastic constants are read from the stresses, in the ground state's own method and magnetic order. The moduli are Hill's means for a dense polycrystal at 0 K. They say how a perfect crystal gives at first, and nothing of when it yields or breaks. Our DFT code, VASP or ABINIT gives the forces and stresses, and our own scripts fit the constants to them. Outside our DFT code they also relax the atoms, and they correct VASP's stress for its cutoff."}, "notes": ["Our DFT code strained the relaxed crystal, in RPBE."], "values": {"bulk_modulus_in_GPa": null, "shear_modulus_in_GPa": null, "Young's_modulus_in_GPa": null}, "structure": {"cell": {"a": 5.682, "c": 14.372}, "sites": [["Bi", "6a", 0, 0, 0], ["Fe", "6a", 0, 0, 0.2188], ["O", "18b", 0.1033, 0.3483, 0.2791]], "relaxed_in": "RPBE", "starting_structure": "a measured one from the Crystallography Open Database"}, "notes_on_the_results": {"notes": ["Elastic constants in GPa (atoms relaxed under strains of about 1%, x along a and y in the plane of a and b): C₁₁ = 162, C₁₂ = 84.2, C₁₃ = 21.2, C₃₃ = 103, C₄₄ = 14.4, C₁₄ = 27.9.", "The crystal is mechanically unstable, and has no moduli: a strain in the proportions ε₁ = −0.3, ε₂ = 0.3, ε₄ = 1 lowers its energy."], "on_the_method": {"caveats": ["The crystal is mechanically unstable, and has no moduli: a strain in the proportions ε₁ = −0.3, ε₂ = 0.3, ε₄ = 1 lowers its energy."]}}, "run_times": {"this_calculation": ["Our DFT code, RPBE relaxation in a fixed cell for the elastic constants, 5 runs (10 atoms, 5×5×5 k-mesh, spin-polarised): from 12 s (1 step) to 44 s (5 steps) on 16 vCPUs, summing to 2.4 min."]}}